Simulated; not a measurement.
{"formula": "KTlCeBr6", "space_group": "P4_2nm", "property": "orbital make-up of the electronic states", "method": {"name": "r²SCAN+rVV10, with Löwdin's projections of the states", "program": "our DFT code", "known_error": "In our tests on 61 crystals, our DFT code and VASP agreed within 0.05 eV on a centre and 1 point on a share nine times in ten, but another choice of orbitals often changes a share by 10 to 60% of itself, and typically moves a centre by 0.1 eV, or by 0.3 for an early metal's d and 0.7 for a metal's p."}, "notes": ["Our DFT code projects the states on free atoms' orbitals, made orthogonal by Löwdin's method, and our own script averages over energy, so counts and shares are approximate.", "A shell's centre is the mean energy of the middle 80% of its filled states, over all its element's atoms, and its marks are the means around their 10% and 90% points. Its count includes its share of the bonds, so a formally empty shell has one too.", "Energies are from the valence-band top, and states are counted down to −12 eV, or −17 for K 3p, Tl 6s, Tl 6p, Ce 5d and Br 4p. A shell may have gaps between its marks, so its centre is a mean and needn't be a level. Weight in a distant band can pull a mark far out, and the centre too.", "The shares of the highest filled and the lowest empty state are means over any states that are degenerate with them. Those within 0.3 eV can differ, since a flatter band nearby can outweigh that state.", "The rest of the states lies in shells that aren't named, such as most elements' outer s, or in no orbital, as between the atoms. Most metals' empty p shells aren't projected on, so their neighbours' counts and shares take in part of that weight.", "The d shell of Ce is wide enough to take in part of the neighbours' states, so its weight in the filled states can be too high.", "These states are calculated without spin–orbit coupling, which would split Br 4p, Ce 4f and Tl 6p.", "The remaining notes are on the crystal's structure and ground state.", "r²SCAN leaves the 4f electron of trivalent Ce at the Fermi level, which can make an insulator a metal. A partly filled 4f shell has several states in r²SCAN, and a calculation can end in one that is up to 0.1 eV per atom above the lowest.", "Without spin–orbit coupling, the gap in r²SCAN+rVV10 of a halide of Tl or Pb is typically about 10% too narrow."], "caution": "The crystal's structure or ground state is in some doubt; see the notes after the results.", "values": {"filled_shells": {"K 3p": {"electrons_per_atom": 6.0, "centre_eV": -12.09, "lower_mark_eV": -12.2, "upper_mark_eV": -12.1}, "Tl 6s": {"electrons_per_atom": 1.9, "centre_eV": -3.09, "lower_mark_eV": -4.2, "upper_mark_eV": -0.1}, "Tl 6p": {"electrons_per_atom": 0.8, "centre_eV": null, "lower_mark_eV": null, "upper_mark_eV": -1.2}, "Ce 5d": {"electrons_per_atom": 2.0, "centre_eV": null, "lower_mark_eV": null, "upper_mark_eV": -1.5}, "Ce 4f": {"electrons_per_atom": 1.0, "centre_eV": -1.01, "lower_mark_eV": -1.5, "upper_mark_eV": -0.2}, "Br 4p": {"electrons_per_atom": 5.3, "centre_eV": -1.41, "lower_mark_eV": -2.4, "upper_mark_eV": -0.6}}, "shares_within_0.3_eV_of_the_valence_band_top_percent": {"Br 4p": 61, "Tl 6s": 26, "Ce 4f": 8, "Ce 5d": 3, "the rest": 2}, "shares_within_0.3_eV_of_the_conduction_band_bottom_percent": {"Ce 4f": 97, "Br 4p": 3}, "shares_of_the_highest_filled_state_percent": {"Br 4p": 61, "Tl 6s": 26, "Ce 4f": 10, "Ce 5d": 2, "the rest": 1}, "shares_of_the_lowest_empty_state_percent": {"Ce 4f": 100}}, "structure": {"cell": {"a": 7.196, "c": 13.934}, "sites": [["K", "2a", 0, 0, 0], ["Tl", "2a", 0, 0, 0.3323], ["Ce", "2a", 0, 0, 0.6656], ["Br", "4c", 0.1873, 0.1873, 0.5195], ["Br", "4c", 0.1877, 0.1877, 0.8113], ["Br", "4c", 0.2262, 0.2262, 0.1654]], "relaxed_in": "r²SCAN+rVV10", "starting_structure": "a calculated one from the Alexandria database"}, "ground_state": {"method": "r²SCAN+rVV10", "program": "our DFT code", "energy_above_hull_meV_per_atom": 63, "magnetic_order": "none"}, "notes_on_the_results": {"notes": ["Part of Tl 6p lies far down, among the s bands, which pull its lower mark down to −13.6 eV, and can pull its centre too, which comes out at −3.88 eV, so neither is given as a value.", "Part of Ce 5d lies far down, among the s bands, which pull its lower mark down to −13.6 eV, and can pull its centre too, which comes out at −3.25 eV, so neither is given as a value.", "The highest energy at which K 3p holds most of the states is −12.06 eV, and the next band begins 2.45 eV above that.", "The remaining notes are on the crystal's structure and ground state.", "Its Ce comes out tetravalent, with no moment, which is doubtful in a compound without N, O, F or Cl: in our tests Ce was trivalent in all 30 such compounds that had a gap and a measured structure, though most of their formulas ask for that. So the real crystal, if it exists, may have moments on Ce, and then a narrower gap or none, whatever the method's usual error."]}, "run_times": {"this_property": ["Our DFT code, r²SCAN+rVV10 single point with density of states (18 atoms, 48 k-points, 256-point k-mesh for the density of states): 2.1 min on 16 vCPUs (Intel Xeon)."]}}